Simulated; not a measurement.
{"formula": "Hf3ZrC4", "space_group": "Pm-3m", "property": "Bader charges", "method": {"name": "r²SCAN, with Bader's analysis of the density", "program": "our DFT code", "known_error": "In our tests on over 100 crystals, our DFT code's and VASP's mean charges of an element differed by 0.01 e in the median, and by about 0.3 e at most, in perchlorates, where our DFT code's match a calculation with all the electrons."}, "notes": ["A Bader charge is not an oxidation state: in a salt it's usually smaller, and in an alloy it also counts how the atoms share the space.", "Our own script averages the atoms' charges, and gives any maximum of the density on a bond between two like atoms of a non-metal or metalloid to those atoms.", "Electrons between the atoms, as in an electride, count as an atom's unless the density has a maximum there.", "The values leave out spin–orbit coupling."], "structure": {"cell": {"a": 4.658}, "sites": [["Hf", "3c", 0, 0.5, 0.5], ["Zr", "1a", 0, 0, 0], ["C", "1b", 0.5, 0.5, 0.5], ["C", "3d", 0.5, 0, 0]], "relaxed_in": "r²SCAN", "starting_structure": "a calculated one from the Alexandria database"}, "values": {"mean_charges_e": {"Hf": 2.06, "Zr": 2.01, "C": -2.05}, "mean_basin_volumes_Å3": {"Hf": 11.2, "Zr": 11.2, "C": 14.1}}, "ground_state": {"method": "r²SCAN", "program": "our DFT code", "energy_above_hull_meV_per_atom": 4, "magnetic_order": "none"}, "run_times": {"this_property": ["Our DFT code, r²SCAN single point with Bader charges (8 atoms, 864 k-points): 6 s on 4 vCPUs (AMD EPYC)."]}}